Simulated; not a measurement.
{"formula": "Ba5La3Te8", "space_group": "R-3m", "property": "optical response and colour of a metal", "method": {"name": "r²SCAN+rVV10", "program": "dft", "known_error": "In our tests on 21 metals, its reflectance near 633 nm missed the measured one by 4 percentage points in the median, but by 19 to 28 in copper, TiN and AuAl₂, and in an earlier test by 38 in VN."}, "notes": ["The spectrum is that of independent particles, without local fields or spin–orbit coupling. The free electrons' damping isn't calculated, but taken as 0.1 eV. The transitions between bands are smeared by 0.1 eV, and their lifetimes, which would smooth peaks and dips, are left out.", "A reflectance is a flat surface's at normal incidence, and the colour is that of its mirror reflection in daylight. They and ε are means over polarisations. The film is free-standing and has that mean ε, and the sunlight is AM1.5G. The sphere is far smaller than the wavelength, and a value for a range is a mean over photon energy. The dip is the lowest clear local minimum from 390 to 750 nm, and its place is only rough.", "r²SCAN+rVV10 misplaces the f levels of La, so the transitions from or to them are unreliable.", "The lowest plasmon is taken as the first energy at which ε₁ rises through zero with an ε₂ under 2, or under 5 if that zero is sharp. The strongest peak of energy loss can lie far higher. Over 8 eV ε₁ often grazes zero, so the plasmon can be many eV wide, and another zero could have counted. Its energy hasn't been tested against measurement."], "values": {"unscreened_plasma_energy_of_free_electrons_eV": 3.13, "polarisation_of_plasmon_and_onset": "none, as they are those of the mean ε", "lowest_plasmon_eV": 11.0, "interband_onset_eV": null, "reflectance_percent": {"450 nm": 23, "550 nm": 14, "633 nm": 10, "650 nm": 9}, "permittivity_at_633_nm": {"ε1": 3.5, "ε2": 0.83}, "dip_in_reflectance": {"wavelength_nm": 740, "reflectance_percent": 7}, "interband_ε2": {"0.5 eV": 3.1, "0.75 eV": 1.2, "1 eV": 0.81, "1.25 eV": 1.8, "1.5 eV": 1.4, "2 eV": 0.65, "3 eV": 3.0, "5 eV": 7.2}, "colour_CIELAB": {"L*": 44, "a*": -1, "b*": -17, "C*": 17}, "sunlight_absorbed_by_an_opaque_piece_percent": 72, "daylight_through_a_10_nm_film_percent": 90, "width_of_hyperbolic_range_eV": 0.0, "absorption_of_a_small_sphere_in_water_um2_per_um3": {"400 to 700 nm": 3.2, "700 to 1350 nm": 19}, "mean_interband_ε2_from_800_to_2500_nm": 1.5}, "structure": {"cell": {"a": 9.535, "c": 23.676}, "sites": [["Ba", "3a", 0, 0, 0], ["Ba", "3b", 0, 0, 0.5], ["Ba", "9d", 0.5, 0, 0.5], ["La", "9e", 0.5, 0, 0], ["Te", "6c", 0, 0, 0.2567], ["Te", "18h", 0.1616, 0.8384, 0.5884]], "relaxed_in": "r²SCAN+rVV10", "starting_structure": "a calculated one from the Alexandria database"}, "ground_state": {"method": "r²SCAN+rVV10", "program": "dft", "energy_above_hull_meV_per_atom": 33, "magnetic_order": "none"}, "notes_on_the_results": {"notes": ["The mean ε₁ first rises through zero at 1.23 eV, but with an ε₂ of 2.3 that is too damped to count as a plasmon. With such a loss a zero counts only if its width is under a fifth of its energy, and this one's width is 0.66 eV. The lowest zero that is sharp, or has little loss, is the plasmon at 11.00 eV. By axis, the lowest plasmons are: none under 8 eV (a zero at 1.20 eV is too damped) across c and 1.28 eV along c.", "Up to 8 eV, the mean ε₂ of the transitions between bands has local peaks of 1.9 at 1.3 eV and 8.6 at 5.4 eV. It is already over 1 at 0.3 eV, the lowest energy that is looked at, so no onset is given. But it falls under 1 higher up. Counting only energies below 5 eV, it stays there longest from 1.73 eV, and that stretch ends at 2.70 eV. A clear window, in which it stays under 1 just above the plasmon, is looked for only where the plasmon lies under 5 eV.", "Between 0.5 and 5 eV, a small sphere of it in water absorbs with its most prominent peak at 1.00 eV, where its cross-section for each volume is 59 μm² per μm³ and ε is −3.8 + 1.7i for the polarisation that absorbs most. The sphere's plasmon needs ε₁ near −3.5 and a small ε₂.", "From 6.30 eV to 6.43 eV, ε₁ is negative for one polarisation and positive for another, and that is the widest of several such stretches. But to count as hyperbolic it has to be larger in size than ε₂ in both, and no such range is 0.05 eV wide. Within that stretch it comes nearest at 6.36 eV, where ε is −0.11 + 6.2i across c and 0.21 + 7.5i along c."]}, "run_times": {"this_property": ["r²SCAN+rVV10 single point with independent-particle optics (16 atoms, 5×5×5 k-mesh, 330 bands, k·p interpolation between the k-points): 3.7 min on 4 vCPUs (Intel Xeon 6975P-C)."]}}